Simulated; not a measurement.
{"formula": "VMnRuGa", "space_group": "P4mm", "property": "magnetic ground state among collinear orders", "method": {"name": "r²SCAN", "program": "dft", "known_error": "On metals of V to Ni other than oxides and halides in our tests, it told rightly whether a magnet has a net moment or is an antiferromagnet in 82 of 96, made strong magnets' net moments 14% too large on average, and gave moments to 13 of 22 that have no magnetic order. Its competing phases and elements may have used any of our builds. Put on one zero, their energies agreed within 0.13 meV per atom in nine of ten, but about one magnetic run in fifty ended in another state."}, "notes": ["The moments are spins alone, and a site's is that within a sphere whose radius is about 0.4 of its atom's shortest bond.", "Moments that are too large can reverse the polarisation's sign, as they do in iron.", "In our tests r²SCAN made most magnetic metals' net moments too large, a few by over half. A weak moment can be several times too large, and even a large one may not be real."], "caution": "Some of these results are doubtful; see the notes after them.", "structure": {"cell": {"a": 3.103, "c": 5.657}, "sites": [["V", "1a", 0, 0, 0], ["Mn", "1b", 0.5, 0.5, 0.2423], ["Ru", "1b", 0.5, 0.5, 0.7432], ["Ga", "1a", 0, 0, 0.4968]], "relaxed_in": "r²SCAN", "starting_structure": "a calculated one from the Alexandria database"}, "values": {"magnetic_order": "ferrimagnetic", "kind_of_order_is_decided_in_this_method": true, "net_moment_μB_per_formula_unit": 2.08, "magnetisation_T": 0.44, "site_moments_μB": {"V": -1.39, "Mn": 3.29, "Ru": 0.35, "Ga": -0.04}, "spin_polarisation_at_fermi_level_percent": -46, "list_of_orders": [{"order": "the ground state's order (spins opposed in all of the Mn–V pairs at 2.59 Å, none of the Mn–Mn pairs at 3.10 Å, all of the Mn–V pairs at 4.81 Å and none of the Mn–Mn pairs at 5.66 Å)", "energy_meV_per_magnetic_atom": 0}, {"order": "spins opposed in all of the Mn–V pairs at 2.59 Å, none of the Mn–Mn pairs at 3.10 Å, none of the Mn–V pairs at 4.81 Å and all of the Mn–Mn pairs at 5.66 Å", "energy_meV_per_magnetic_atom": 37}, {"order": "spins opposed in all of the Mn–Mn pairs at 3.10 Å and all at 5.66 Å (no moment on V)", "energy_meV_per_magnetic_atom": 129}]}, "ground_state": {"method": "r²SCAN", "program": "dft", "energy_above_hull_meV_per_atom": 95}, "notes_on_the_results": {"notes": ["By their coarse meshes of k-points, the list's energies can be several meV off.", "The polarisation is averaged over about 0.1 eV, and is negative since it favours the minority spin.", "Spins are opposed in all of the Mn–V pairs at 2.59 Å and in none of the Mn–Mn pairs at 3.10 Å.", "This is the lowest state found from ten collinear starts. The list's distances and energies, per V or Mn atom, are from rougher runs with fewer k-points, on the structure relaxed from parallel spins. Some spins of a parallel start turned over by themselves, so there is no relaxed parallel state to compare with. The list leaves out further states, from +143 up."]}}